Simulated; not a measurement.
{"formula": "C7H8N2S", "space_group": "P2_1/c", "property": "relaxed structure and formation energy", "method": {"name": "r²SCAN+rVV10", "program": "dft", "known_error": "On molecular and organic crystals with hydrogen in our tests, none with a Hubbard U, it put 14 formation energies 0.1 eV per atom below their measured enthalpies, and made volumes 5% too small, on average. Its competing phases and elements may have used any of our builds. Put on one zero, their energies agreed within 0.13 meV per atom in nine of ten, but about one magnetic run in fifty ended in another state."}, "notes": ["The hull is built from a list of measured and predicted phases of these elements, in the same method. Most of those were relaxed by a learned potential and then loosely by DFT, which in a few left the potential's cell as it was.", "The formation energy leaves out zero-point energy, which matters with so much hydrogen, and in our tests those of compounds rich in N–H bonds lay 0.06 to 0.19 eV per atom below their measured enthalpies.", "The cohesive energy is relative to free atoms, and not to free molecules.", "An organic compound can lie far above the hull and still keep, since its bonds change only over high barriers.", "The groups are judged by their atoms' distances, and leave out bonds to metals.", "A label such as C1 counts that element's sites, in the structure's order.", "The formation energy is relative to graphite, H₂ molecules, N₂ molecules and orthorhombic S₈.", "Our list of phases has no other structure of this formula, so none was compared.", "In a crystal of molecules, the gap in r²SCAN+rVV10 was typically 35 to 45% narrower than by G₀W₀ in our tests."], "structure": {"cell": {"a": 5.422, "b": 14.955, "c": 8.742, "beta": 90.08}, "sites": [["C", "4e", 0.0331, 0.1919, 0.3696], ["C", "4e", 0.0989, 0.1409, 0.0018], ["C", "4e", 0.104, 0.6569, 0.5921], ["C", "4e", 0.1387, 0.741, 0.6576], ["C", "4e", 0.2357, 0.2075, 0.4636], ["C", "4e", 0.2673, 0.2088, 0.0299], ["C", "4e", 0.3597, 0.5542, 0.7465], ["H", "4e", -0.0081, 0.6265, 0.1817], ["H", "4e", 0.123, 0.0754, 0.0526], ["H", "4e", 0.1036, 0.623, 0.8724], ["H", "4e", 0.3001, 0.7462, 0.2276], ["H", "4e", 0.3048, 0.5561, 0.9774], ["H", "4e", 0.3683, 0.1547, 0.4837], ["H", "4e", 0.3489, 0.5595, 0.5147], ["H", "4e", 0.4229, 0.1954, 0.1043], ["N", "4e", 0.2515, 0.5819, 0.875], ["N", "4e", 0.2801, 0.5877, 0.6125], ["S", "4e", 0.4081, 0.5223, 0.2494]], "relaxed_in": "r²SCAN+rVV10", "before_relaxation": {"source": "a measured one from the Crystallography Open Database", "space_group": "P2_1/c", "cell": {"a": 5.699, "b": 15.296, "c": 8.735, "beta": 93.74}, "sites": [["C", "4e", 0.0026, 0.1952, 0.3801], ["C", "4e", 0.0842, 0.1418, 0.0037], ["C", "4e", 0.1185, 0.6571, 0.5851], ["C", "4e", 0.1621, 0.7391, 0.6467], ["C", "4e", 0.2045, 0.2106, 0.4691], ["C", "4e", 0.2449, 0.2082, 0.0317], ["C", "4e", 0.3645, 0.5539, 0.7427], ["H", "4e", 0.0244, 0.6402, 0.1628], ["H", "4e", 0.1136, 0.0865, 0.045], ["H", "4e", 0.148, 0.6128, 0.858], ["H", "4e", 0.3008, 0.7499, 0.2057], ["H", "4e", 0.309, 0.5559, 0.95], ["H", "4e", 0.3141, 0.1661, 0.4871], ["H", "4e", 0.344, 0.5678, 0.531], ["H", "4e", 0.3812, 0.1979, 0.0934], ["N", "4e", 0.2622, 0.5792, 0.8667], ["N", "4e", 0.288, 0.5888, 0.6079], ["S", "4e", 0.4156, 0.5205, 0.2465]]}}, "values": {"formation_energy_eV_per_atom": -0.071, "energy_above_hull_meV_per_atom": 159, "cohesive_energy_eV_per_atom": 4.81, "band_gap_eV": 3.59, "gap_is_direct": true, "least_direct_gap_eV": 3.59, "density_g_per_cm3": 1.43, "volume_Å3_per_atom": 9.85, "magnetic_order": "none", "covalent_groups_of_non_metals_per_formula_unit": {"C7H8N2S": 1}, "dimensions_of_bonding": 0, "is_polar": false, "nearest_neighbours_Å": {"H–N": 1.01, "C–H": 1.08, "C–N": 1.33, "C–C": 1.39, "C–S": 1.7}, "neighbours": {"C1, C2, C4, C5 and C6": "1 H at 1.08 Å and 2 C at 1.39 to 1.40 Å (C–C–C 119 to 121°)", "C3": "2 C at 1.39 and 1.40 Å and 1 N at 1.42 Å", "C7": "2 N at 1.33 and 1.34 Å (118° apart) and 1 S at 1.70 Å", "H1, H2, H4, H6 and H8": "1 C at 1.08 Å", "H3": "1 N at 1.01 Å", "H5 and H7": "1 N at 1.02 Å, facing 1 S at 2.41 to 2.49 Å (N–H···S 162 to 168°)", "N1": "2 H at 1.01 and 1.02 Å (118° apart) and 1 C at 1.33 Å", "N2": "1 H at 1.02 Å and 2 C at 1.34 and 1.42 Å (C–N–C 127°)", "S": "1 C at 1.70 Å"}, "lowest_mixture_of_other_formulas": [{"formula": "(NH4)2S", "space_group": "Fm-3m", "share_of_atoms": 0.611, "formation_energy_eV_per_atom": -0.377, "structure_is_from": "OQMD"}, {"formula": "C", "share_of_atoms": 0.389}], "energy_above_that_mixture_meV_per_atom": 159}, "measured": ["Measured at 295 K: a = 5.699 Å, b = 15.296 Å, c = 8.735 Å and β = 93.74° (Acta Crystallographica E, 2004; COD 2203912). The relaxed volume is 6.7% smaller. In the measured cell, the relaxed fractional coordinates put every atom but H within 0.21 Å of its measured place, and every H within 0.36 Å. A measured place of H is often rough, above all where it was found with X-rays, which hardly see H and put it too near the atom that it is bonded to."], "notes_on_the_results": {"notes": ["DFT reaches this structure both by itself and after a learned potential has taken the relaxation's first steps. No distortion of lower symmetry was looked for, except any that an order of spins or orbitals brings, so the crystal may be unstable against one.", "Its volume ends 7% smaller than in the measured structure from which it began. The calculation leaves out thermal and zero-point expansion.", "The strongest bonds, judged by their lengths, form separate C₇H₈N₂S groups, and the shortest contact between those is H–H at 2.23 Å. Between atoms other than H it is C–N at 3.17 Å.", "No moments survive from a start with parallel spins.", "The band gap is direct, at Γ. The valence bands are as high at a point near k = (0.18, 0, 0.14), to within 0.01 eV. Here k is in the reciprocal axes of the conventional cell."]}, "run_times": {"relaxation_and_ground_state": ["The learned potential PET-MAD, first guess at the structure, which DFT may not use (72 atoms): 28 s on 4 vCPUs (Intel Xeon).", "r²SCAN+rVV10 single point, 2 runs (72 atoms, 12 k-points, spin-polarised): 22 to 35 s each on 16 vCPUs (Intel Xeon).", "r²SCAN+rVV10 relaxation, 5 runs (72 atoms): from 6 s (12 k-points, 2 steps) to 56 s (12 k-points, 14 steps) on 16 vCPUs, summing to 97 s.", "r²SCAN+rVV10 single point with band energies, 2 runs (72 atoms, 12 k-points): 7 s (bands at 16 k-points) and 11 s (bands at 46 k-points) on 16 vCPUs (AMD EPYC).", "Together these used 48 vCPU-minutes."]}}